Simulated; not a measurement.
{"formula": "Sr3CaBi2O9", "space_group": "P-1", "property": "electric field gradients and quadrupole couplings", "method": {"name": "r²SCAN", "program": "dft", "known_error": "In our tests on 74 crystals, 83 quadrupole couplings of various elements lay typically 10% from the measured ones, and within 25% four times in five, though small ones can be far off."}, "notes": ["The gradients are for atoms at rest. Vzz is the tensor's principal value of largest size. A coupling is the size of eQVzz/h, for the isotope's tabulated quadrupole moment Q (Stone, IAEA, INDC(NDS)-0833, 2021, and for Bi arXiv:2503.19488). A site's number counts its element's sites in the structure's order. The gradients are calculated with harder PAW data than usual, which can change the gradients at elements other than Bi by about a tenth.", "Spin–orbit coupling is left out, which can move the gradients at and beside Bi. In our tests it moved some heavy elements' by next to nothing, and Bi's in Bi₂Se₃ by over half.", "The remaining notes are on the crystal's structure and ground state.", "The gap in r²SCAN is typically 20 to 30% too narrow, by our tests."], "caution": "Some of these results are doubtful; see the notes after them.", "values": {"sites": {"Sr1": {"Vzz_1e21_V_per_m2": -7.24, "asymmetry": 0.52, "isotope": "87Sr", "quadrupole_coupling_size_MHz": 53.4, "highest_NQR_line_MHz": 8.7}, "Sr2": {"Vzz_1e21_V_per_m2": -3.64, "asymmetry": 0.92, "isotope": "87Sr", "quadrupole_coupling_size_MHz": 26.8, "highest_NQR_line_MHz": 4.15}, "Sr3": {"Vzz_1e21_V_per_m2": -3.7, "asymmetry": 0.82, "isotope": "87Sr", "quadrupole_coupling_size_MHz": 27.3, "highest_NQR_line_MHz": 4.29}, "Ca": {"Vzz_1e21_V_per_m2": -1.16, "asymmetry": 0.61, "isotope": "43Ca", "quadrupole_coupling_size_MHz": 1.14, "highest_NQR_line_MHz": 0.236}, "Bi1": {"Vzz_1e21_V_per_m2": -5.85, "asymmetry": 0.34, "Vzz_axis": "at 38° to its shortest bond (to O)", "isotope": "209Bi", "quadrupole_coupling_size_MHz": 59.7, "highest_NQR_line_MHz": 9.86}, "Bi2": {"Vzz_1e21_V_per_m2": 60.4, "asymmetry": 0.1, "Vzz_axis": "towards a neighbouring O", "isotope": "209Bi", "quadrupole_coupling_size_MHz": 616, "highest_NQR_line_MHz": 103}, "Bi3": {"Vzz_1e21_V_per_m2": -27.4, "asymmetry": 0.26, "Vzz_axis": "towards a neighbouring O", "isotope": "209Bi", "quadrupole_coupling_size_MHz": 279, "highest_NQR_line_MHz": 46.3}, "O1": {"Vzz_1e21_V_per_m2": 8.58, "asymmetry": 0.14, "isotope": "17O", "quadrupole_coupling_size_MHz": 5.31, "highest_NQR_line_MHz": 1.59}, "O2": {"Vzz_1e21_V_per_m2": 12.5, "asymmetry": 0.2, "isotope": "17O", "quadrupole_coupling_size_MHz": 7.75, "highest_NQR_line_MHz": 2.31}, "O3": {"Vzz_1e21_V_per_m2": 9.93, "asymmetry": 0.09, "isotope": "17O", "quadrupole_coupling_size_MHz": 6.14, "highest_NQR_line_MHz": 1.84}, "O4": {"Vzz_1e21_V_per_m2": 12.4, "asymmetry": 0.13, "isotope": "17O", "quadrupole_coupling_size_MHz": 7.66, "highest_NQR_line_MHz": 2.29}, "O5": {"Vzz_1e21_V_per_m2": 11.6, "asymmetry": 0.1, "isotope": "17O", "quadrupole_coupling_size_MHz": 7.19, "highest_NQR_line_MHz": 2.15}, "O6": {"Vzz_1e21_V_per_m2": 10.8, "asymmetry": 0.13, "isotope": "17O", "quadrupole_coupling_size_MHz": 6.67, "highest_NQR_line_MHz": 2.0}, "O7": {"Vzz_1e21_V_per_m2": 12.3, "asymmetry": 0.17, "isotope": "17O", "quadrupole_coupling_size_MHz": 7.6, "highest_NQR_line_MHz": 2.27}, "O8": {"Vzz_1e21_V_per_m2": 11.9, "asymmetry": 0.11, "isotope": "17O", "quadrupole_coupling_size_MHz": 7.39, "highest_NQR_line_MHz": 2.21}, "O9": {"Vzz_1e21_V_per_m2": 8.57, "asymmetry": 0.01, "isotope": "17O", "quadrupole_coupling_size_MHz": 5.3, "highest_NQR_line_MHz": 1.59}}}, "structure": {"cell": {"a": 5.972, "b": 8.351, "c": 10.296, "alpha": 113.63, "beta": 106.68, "gamma": 90.54}, "sites": [["Sr", "2i", 0.1364, 0.4184, 0.3339], ["Sr", "2i", 0.1888, 0.9183, 0.3492], ["Sr", "2i", 0.4712, 0.2716, 0.0147], ["Ca", "2i", 0.3392, 0.3289, 0.6668], ["Bi", "1a", 0, 0, 0], ["Bi", "1c", 0, 0.5, 0], ["Bi", "2i", 0.3388, 0.8408, 0.6713], ["O", "2i", 0.0092, 0.815, 0.5199], ["O", "2i", 0.0084, 0.7924, 0.0692], ["O", "2i", 0.2078, 0.4716, 0.8659], ["O", "2i", 0.1984, 0.8675, 0.8569], ["O", "2i", 0.2847, 0.5755, 0.6197], ["O", "2i", 0.2879, 0.5397, 0.1805], ["O", "2i", 0.308, 0.1535, 0.1761], ["O", "2i", 0.4022, 0.1072, 0.7453], ["O", "2i", 0.498, 0.8077, 0.512]], "relaxed_in": "r²SCAN", "starting_structure": "a guess, made by putting other elements into another crystal's structure, and relaxing or resizing it with learned potentials"}, "ground_state": {"method": "r²SCAN", "program": "dft", "energy_above_hull_meV_per_atom": 0, "magnetic_order": "none"}, "notes_on_the_results": {"notes": ["By Löwdin's projections, Bi1's p orbital along the axis of Vzz holds 0.56 electrons, and the two across it 0.56 each on average; Bi2's p orbital along the axis of Vzz holds 0.56 electrons, and the two across it 0.57 each on average; Bi3's p orbital along the axis of Vzz holds 0.57 electrons, and the two across it 0.57 each on average. These counts move charge from anions to cations, so they compare only between sites with like neighbours, and to about 0.03 electron. In our tests an imbalance of under 0.2 electron followed the gradient poorly.", "Where the asymmetry is near 1, Vzz's sign and axis say little."]}, "run_times": {"this_property": ["r²SCAN single point with electric field gradients (30 atoms, 112 k-points, 800 eV cutoff): 63 s on 16 vCPUs (AMD EPYC).", "r²SCAN single point (30 atoms, 112 k-points): 41 s on 16 vCPUs (AMD EPYC).", "Together these used 28 vCPU-minutes."]}}